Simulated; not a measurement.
{"property": "binding of a point defect to a dislocation", "host": "GaAs", "host_structure": "zinc-blende", "dislocation": "Frank partial of vacancy type", "burgers_vector": "1/3⟨111⟩, 3.27 Å long", "line": "⟨110⟩", "fault_plane": "{111}", "core": "Ga core", "form": "a bonding that the learned potential proposed, split or spread over 8 Å", "defect": "Cu in place of Ga", "series": ["Substitutes for Ga, and its vacancy, at the Frank partial of vacancy type (Ga core) in GaAs, by defect", "Cu in place of Ga at the dislocations of GaAs, by dislocation"], "definition": "The defect's energy in the perfect crystal less that at its best place found at the core, each over the same cell without it, so that a positive value means attraction. The defect is defined by the atoms added and removed, and may take any shape. The main value has the Fermi level at the middle of each method's own gap, and on each side the charge that HSE06 makes stable there, among those found. The cores' own bands keep their filling.", "cell": "A periodic cell of 616 atoms, 16.0 Å long along the line, has two straight dislocations of opposite sign, joined by a ribbon of intrinsic stacking fault. Each lies 18 Å from the nearest other, and the cell was strained to cancel its mean stress, except along the line. The two cores are chemically unlike, and can carry opposite charges, which shifts each one's electrostatic potential. One dislocation takes the defect.", "method": "Plane-wave PAW DFT in our DFT code, at 0 K, with no vibrations or spin–orbit coupling. Every run has a cutoff of 330 eV (the middle of its fade, and below the program's default for many elements), with our DFT code's larger frozen core for As, and Gaussian smearing of 0.01 eV. r²SCAN relaxed the structures, at its own lattice. The values in HSE06 and a dielectric-dependent r²SCAN hybrid (8.6% exact exchange, which is 1/ε∞ in r²SCAN) are single points on those. Each supercell's energy follows our DFT code's search for lower electronic states, magnetic ones included. The reference is a perfect supercell of 576 atoms with the same length along the line. Forces are under 0.02 eV/Å, at the k-point (¼, ¼, ¼). Charged cells have Kumagai and Oba's correction, with r²SCAN's static permittivity (a mean of 13.7), and the two cells are aligned by the potential at the atoms farthest from the cores. A charge counts only where our own test finds its carriers bound to the defect, and not spread through the cell or along a core. A carrier that only a hybrid's own relaxation would trap is missed.", "search": "At the core the learned potential PET-MAD made 62 relaxations, from unlike sites and from random leaps. At each charge of the main search another learned potential relaxed 42 starts. DFT relaxed 25 structures: the lowest of those and some sites picked for their strain or bonding, and at other charges its own lowest and some with a bond opened. The perfect crystal was searched likewise, with 9 in DFT.", "known_errors": "This kind of calculation missed its small check against measurements. In Si, r²SCAN binds neutral O 44% and neutral B 90% more strongly than measured, and neutral Au 53% more weakly, though measurements average over sites. A weaker check of sites, mostly against images of nitride alloys, passed with 9 of 10: in eight cases in GaN, AlN and diamond (four from one experiment) r²SCAN puts the solute on the observed side of the core, as its size alone would, and in GaN it picks the dislocation that gathers more Al, but not the one that gathers more Mg. Binding energies in other hosts, and the charge levels, are unchecked. In 15 repeats, a cell with 1.8 times the atoms changed r²SCAN's binding by 0.025 eV (3%) on average, and by up to 0.08 eV (20%) for a charged dopant in GaAs. In 5, a longer line changed it by 0.016 eV (1%) on average. In 29 random cases, two searches from different seeds, one twice as wide and neither with exchanges of atoms, gave main values within 0.05 eV in 25. For a vacancy and an interstitial in SiC they differed by 0.6 and 0.7 eV (19 and 66%). In 6 cases the energy at some charge differed by over 0.1 eV, so the other charges and the levels are less sure. On 67 bindings in 14 semiconductors, r²SCAN in VASP differed by 0.024 eV (2%) on average, and at most by 0.18 eV (43%), for Cu in InP. That leaves out five in which VASP ended in another spin state, and those in which it gave no value. In 58 tests of r²SCAN, PBEsol and RPBE on small cells, these settings gave forces within 0.5% of those at 600 eV with the default cores.", "charge": {"at_the_core": 0, "in_the_perfect_crystal": -2}, "binding_energy_eV": {"r²SCAN": 0.9, "HSE06": 1.01, "dielectric-dependent r²SCAN hybrid": 0.92}, "agreement": "All find attraction. They span 0.11 eV, or 12% of their mean size.", "by_charge": {"+3": {"r²SCAN at the core": "not calculated", "r²SCAN in the perfect crystal": "leaves holes in a band"}, "+2": {"r²SCAN at the core": "3 As + 2 Ga at 2.36–2.71 Å, 0.0 μB, and metastable, as freeing carriers to a band gains 0.19 eV", "r²SCAN in the perfect crystal": "4 As at 2.35–2.38 Å, 0.0 μB, and metastable, as freeing carriers to a band gains 0.09 eV"}, "+1": {"r²SCAN at the core": "3 As + 2 Ga at 2.36–2.70 Å, 1.0 μB, and metastable, as freeing carriers to a band gains 0.50 eV", "r²SCAN in the perfect crystal": "4 As at 2.36–2.38 Å, 1.0 μB"}, "0": {"r²SCAN at the core": "3 As + 2 Ga at 2.34–2.72 Å, 0.0 μB", "r²SCAN in the perfect crystal": "4 As at 2.36–2.37 Å, 0.0 μB", "binding_eV": {"r²SCAN": 1.34, "HSE06": 1.77}}, "−1": {"r²SCAN at the core": "3 As + 2 Ga at 2.34–2.72 Å, 1.0 μB", "r²SCAN in the perfect crystal": "4 As at 2.36–2.37 Å, 1.0 μB", "binding_eV": {"r²SCAN": 0.83, "HSE06": 1.03}}, "−2": {"r²SCAN at the core": "4 As + 1 Ga at 2.35–2.60 Å, 0.0 μB", "r²SCAN in the perfect crystal": "4 As at 2.35 Å, 0.0 μB", "binding_eV": {"r²SCAN": 0.64, "HSE06": 0.69}}}, "charge_levels": {"about": "Transitions between the charges that count, in eV above the perfect crystal's valence edge, so with no shallow, hydrogen-like ones. HSE06 has only the charges that r²SCAN makes stable, or nearly so, in or near its gap, at the core or in the crystal. The core's are given only within the window in which the clean core stays neutral, as judged by the clean array's bands and by opening a bond to trap two carriers.", "r²SCAN": {"crystal's_gap": 0.96, "in_the_perfect_crystal": {"+1/0": 0.01, "0/−1": 0.12, "−1/−2": 0.4}, "window": [0.09, 0.85], "at_the_core": {"0/−2": 0.61}, "binding_eV_with_the_Fermi_level_at_the_window's_ends": [1.34, 0.64]}, "HSE06": {"crystal's_gap": 1.36, "in_the_perfect_crystal": {"0/−1": 0.12, "−1/−2": 0.49}, "window": [0.1, 1.22], "at_the_core": {"+2/0": 0.14, "0/−2": 0.84}, "binding_eV_with_the_Fermi_level_at_the_window's_ends": [1.85, 0.69]}}, "by_place": {"about": "r²SCAN's binding at each unlike place that it relaxed, with the charge 0 there and in the perfect crystal. It leaves out 1 where the defect didn't hold that charge or the other dislocation changed, which may be lower.", "columns": ["x from the core's middle (Å)", "y", "the clean site's volume (% over the crystal's)", "nearest atoms", "binding (eV)"], "rows": [[0.3, -0.2, 9.4, "3 As + 2 Ga at 2.34–2.72 Å", 1.34], [0.3, -0.2, 9.4, "3 As + 2 Ga at 2.33–2.73 Å", 1.32], [-2.2, 0.1, -3.2, "4 As + 1 Ga at 2.37–2.75 Å", 0.87], [-2.7, 0.3, -3.2, "3 As + 1 Ga at 2.28–2.44 Å", 0.43], [0.4, -0.2, 9.4, "2 Ga + 3 As at 2.31–2.65 Å", 0.19], [-6.7, 13.2, -0.2, "4 As at 2.35–2.37 Å", 0.1, "between the dislocations"], [-3.4, 3.3, -5.7, "4 As at 2.34–2.35 Å", 0.04]]}, "structures_in_r²SCAN": {"about": "Of the main states. Atoms are given in Å from the guest, with z along the line, and at the core y normal to {111}. The crystal's nearest neighbours are 2.45 Å apart. A Löwdin charge depends on its basis, and suits only a comparison of the two places.", "clean_core": {"period_ang": 8.02, "in_8.02_ang_of_line": {"rings_of_3_4_5_or_7_atoms": {"4": 2, "5": 7, "7": 6}, "atoms_without_their_four_usual_neighbours": {"As bonded to 5 Ga": 2, "Ga bonded to 3 As and 1 Ga": 6}}, "shortest_and_longest_bonds_ang": {"Ga–As": [2.38, 2.72], "Ga–Ga": [2.4, 2.47]}, "least_and_greatest_bond_angle_deg": [75, 157]}, "at_the_core": {"ang_from_the_core's_middle": 0.4, "side": "level with its middle", "clean_site's_Voronoi_volume_percent_over_the_crystal's": 9.4, "clean_site's_neighbours": {"As": 3, "Ga": 1}, "electron's_potential_energy_at_the_clean_site_over_the_far_atoms'_eV": 0.0, "nearest_atoms": "3 As + 2 Ga at 2.34–2.72 Å", "ang_off_its_site": 0.46, "host_atoms_that_moved_over_0.3_bonds": 0, "Lowdin_charge_e": 0.75, "moment_added_to_the_cell_muB": 0.0, "atoms": ["Cu 0.00 0.00 0.00", "As 1.50 1.79 0.05", "As -1.39 -0.42 -2.03", "As -1.37 -0.41 2.08", "Ga 1.41 -2.15 0.03", "Ga -2.70 0.35 0.03", "Ga -0.39 3.26 0.76", "As -0.64 -3.50 0.02", "As -2.68 2.72 0.04", "Ga -1.74 -2.82 -2.03", "Ga -1.74 -2.81 2.07", "Ga 0.41 -0.10 -3.93", "Ga 0.42 -0.11 4.00", "Ga 2.75 2.54 -1.92", "Ga 2.84 2.42 2.01", "As 2.75 -2.58 -1.96", "As 2.75 -2.58 2.02"]}, "in_the_perfect_crystal": {"nearest_atoms": "4 As at 2.35 Å", "ang_off_its_site": 0.0, "host_atoms_that_moved_over_0.3_bonds": 0, "Lowdin_charge_e": 0.74, "moment_added_to_the_cell_muB": 0.0, "charge_correction_eV": 0.22, "atoms": ["Cu 0.00 0.00 0.00", "As 1.11 -0.79 -1.92", "As 1.11 -0.79 1.92", "As 0.00 2.35 0.00", "As -2.22 -0.78 0.00", "Ga 2.24 3.26 0.00", "Ga -3.45 -0.03 -1.94", "Ga -1.12 3.26 1.94", "Ga -1.12 3.26 -1.94", "Ga -3.45 -0.03 1.94", "Ga -2.33 -3.20 0.00", "Ga 0.05 -0.03 3.96", "Ga 0.05 -0.03 -3.96", "Ga 3.41 -0.03 2.02", "Ga 3.41 -0.03 -2.02", "Ga 1.17 -3.20 -2.02", "Ga 1.17 -3.20 2.02"]}}, "run_times": ["r²SCAN relaxation of the host alone in the dipole's cell, with a search for lower electronic states, in our DFT code (616 atoms): 56 s on one H200.", "a search of a defect's sites and shapes, with the learned potential PET-MAD, 2 runs (576 to 616 atoms): 145 to 180 s each on 16 vCPUs (AMD EPYC, Intel Xeon).", "r²SCAN relaxation of the defect in the dipole's cell, with a search for lower electronic states, in our DFT code, 25 runs (616 atoms): 78 to 201 s each on one H100.", "relaxations with a learned potential, and not DFT, 11 runs (576 to 616 atoms): 3 to 11 s each on one shared H100.", "r²SCAN relaxation of the host after the guest has left, in the dipole's cell, with a search for lower electronic states, in our DFT code, 5 runs (616 atoms): 56 to 73 s each on one H100.", "HSE06 single point of the defect in the dipole's cell, with a search for lower electronic states, in our DFT code, 4 runs (616 atoms): 159 to 167 s each on one H100.", "HSE06 single point of the host alone in the dipole's cell, with a search for lower electronic states, in our DFT code (616 atoms): 108 s on one H200.", "r²SCAN relaxation of carriers that the clean core traps, in the dipole's cell, with a search for lower electronic states, in our DFT code, 2 runs (616 atoms): 59 to 102 s each on one H200.", "HSE06 single point of carriers that the clean core traps, in the dipole's cell, with a search for lower electronic states, in our DFT code (616 atoms): 102 s on one H200.", "dielectric-dependent r²SCAN hybrid single point of the defect in the dipole's cell, with a search for lower electronic states, in our DFT code (616 atoms): 186 s on one H100.", "dielectric-dependent r²SCAN hybrid single point of the host alone in the dipole's cell, with a search for lower electronic states, in our DFT code (616 atoms): 134 s on one H200.", "r²SCAN relaxation of the host alone in the perfect supercell, with a search for lower electronic states, in our DFT code (576 atoms): 41 s on one H100.", "r²SCAN relaxation of the defect in the perfect supercell, with a search for lower electronic states, in our DFT code, 9 runs (576 atoms): 66 to 208 s each on one H100.", "HSE06 single point of the defect in the perfect supercell, with a search for lower electronic states, in our DFT code, 5 runs (576 atoms): 123 to 759 s each on one H100.", "HSE06 single point of the host alone in the perfect supercell, with a search for lower electronic states, in our DFT code (576 atoms): 87 s on one H200.", "dielectric-dependent r²SCAN hybrid single point of the defect in the perfect supercell, with a search for lower electronic states, in our DFT code (576 atoms): 148 s on one H100.", "dielectric-dependent r²SCAN hybrid single point of the host alone in the perfect supercell, with a search for lower electronic states, in our DFT code (576 atoms): 114 s on one H200."]}